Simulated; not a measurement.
{"material": "amorphous Zr₃₅Ta₂₈Nb₂₇Ge₁₀ oxide", "family": "optical oxide films and glasses", "design": {"base": "Zr", "second": "Ge", "second_percent": 10, "third": "Ta", "third_percent": 28, "fourth": "Nb", "fourth_percent": 27}, "nominal_atomic_percent": {"Ge": 3.05, "Nb": 8.24, "O": 69.47, "Ta": 8.55, "Zr": 10.69}, "method": "One cell of this glass, which learned potentials quenched from the melt and DFT then relaxed. One cell's values scatter about the glass's. Springs kept the hot anions from pairing. So fast a quench leaves more disorder than a real glass has, and the composition may really crystallise or unmix. VASP then calculated the cells in r²SCAN+rVV10 at one k-point, without spin. A cell counts as relaxed if no force is over 0.15 eV/Å. A learned potential proposes how the ions follow a strain or a field, and directions in which it slides are pinned. That can leave one cell's modulus a fifth too high. The moduli are Voigt's averages, an upper bound. Neighbours are counted within 1.32 times the cation's usual distance to its three nearest anions, and their means are over the cations. The mean bond length averages each kind of bond's median. The formation energy is from the elements' crystals and molecules, whose runs had their own cutoff and k-meshes, with no correction. The electrons' responses are plain r²SCAN's. The spectrum is of independent electrons on a finer mesh, with the empty bands raised by HSE06's shift. Tauc's line is fitted where α is 30,000 to 200,000 per cm, and no gap is given where it ends well below the cells' lowest transitions. The index is at 633 nm, from ε∞ in a finite field, with that spectrum's dispersion.", "check_against_measurements": {"summary": "Against measurements on dense films and bulk glasses of oxides and oxynitrides, this method's mean error, and its root-mean-square error in a change, were: density 1% low and 5% (45 cases); Young's modulus 18% low and 21% (29 cases); index 1% high and 3% (34 cases); dielectric constant κ 3% low and 37% (76 cases); Tauc gap 13% low and 23% (31 cases, and 1 with no value). Over amorphous materials of all sorts, they were 1% high and 2% for 50 bond lengths, and 1% high and 13% for 53 coordination numbers. No formation energy or thermal conductivity was compared.", "properties": {"density": {"bar": "met", "least_change_taken_as_resolved": "12%"}, "Young's modulus": {"bar": "missed, with an error in a change of 21% (23% among films), against a bar of 11% and 64% for predicting no change", "least_change_taken_as_resolved": "26%"}, "refractive index": {"bar": "missed, with an error in a change of 4.1% among films, against a bar of 3.5% and 19% for predicting no change", "least_change_taken_as_resolved": "7%"}, "dielectric constant κ": {"bar": "missed, with an error in a change of 37% (45% among films), against a bar of 15% and 90% for predicting no change", "least_change_taken_as_resolved": "57%"}, "Tauc gap": {"bar": "missed, with an error in a change of 23%, against a bar of 9% and 39% for predicting no change", "least_change_taken_as_resolved": "26%"}, "mean bond length": {"bar": "missed, with an error in a change of 2.7% among films, against a bar of 2% and 22% for predicting no change", "least_change_taken_as_resolved": "4%"}, "mean coordination number": {"bar": "missed, with an error in a change of 13% (15% among films), against a bar of 10% and 69% for predicting no change", "least_change_taken_as_resolved": "17%"}}}, "known_limit": "In the comparison with measurements, five of nine films with much La or Zr had a calculated κ of 1.6 to 1.8 times the measured one, though two of LaLuO₃ had a third too little. So a rise in κ that comes from adding either may not be real.", "atoms_in_the_cell": {"Ge": 3, "Nb": 8, "O": 68, "Ta": 8, "Zr": 11}, "density_g_per_cm3": 5.808, "youngs_modulus_gpa": 106.985, "mean_coordination": 5.767, "mean_bond_length_angstrom": 2.016, "formation_energy_ev_per_atom": -3.079, "static_dielectric_constant": 19.75, "refractive_index": 2.144, "tauc_gap_ev": 4.487, "bulk_modulus_gpa": 91.862, "shear_modulus_gpa": 40.962, "electronic_dielectric_constant": 4.41, "hse06_gap_between_levels_at_gamma_ev": 4.677, "failures": [], "structure_from_the_learned_potential": {"cubic_cell_side_angstrom": 10.977, "positions_angstrom": {"Ge": [[0.97, 2.171, 1.031], [6.442, 1.131, 3.01], [1.804, 9.854, 10.761]], "Nb": [[5.084, 4.08, 2.086], [10.926, 5.062, 8.023], [4.128, 1.525, 0.198], [9.313, 8.826, 10.348], [1.272, 2.991, 5.383], [2.385, 9.127, 3.203], [3.472, 1.898, 7.412], [10.268, 10.808, 5.396]], "O": [[7.776, 1.531, 1.916], [1.105, 1.63, 10.347], [1.553, 7.608, 3.985], [9.675, 0.379, 9.678], [8.712, 10.107, 0.957], [7.474, 7.602, 7.903], [10.728, 8.842, 5.793], [10.228, 2.792, 8.529], [0.084, 10.867, 7.17], [5.997, 10.239, 7.538], [3.721, 5.875, 10.033], [4.984, 7.903, 7.548], [5.309, 2.28, 6.882], [3.448, 4.055, 7.585], [5.83, 0.848, 0.12], [0.487, 6.761, 7.64], [6.823, 1.569, 4.675], [8.625, 0.132, 6.213], [7.037, 4.36, 2.019], [5.588, 3.891, 4.448], [2.411, 8.219, 10.476], [5.09, 2.105, 2.362], [10.977, 9.556, 0.174], [5.61, 5.16, 7.263], [3.319, 10.889, 10.794], [7.943, 2.946, 6.727], [3.611, 0.111, 7.077], [7.343, 1.503, 8.821], [10.58, 1.356, 1.822], [9.152, 5.208, 8.351], [5.43, 6.076, 1.066], [1.366, 10.295, 9.092], [2.497, 8.62, 6.721], [9.155, 5.289, 1.136], [0.764, 4.89, 9.773], [5.215, 8.351, 10.323], [8.526, 7.694, 4.909], [8.856, 3.328, 3.801], [3.611, 9.812, 4.33], [10.361, 7.168, 10.69], [3.986, 2.249, 9.352], [1.72, 10.136, 1.62], [6.661, 4.417, 9.633], [0.075, 1.524, 5.089], [1.554, 2.025, 7.469], [8.591, 2.699, 10.804], [3.504, 8.084, 1.983], [10.123, 8.191, 2.583], [9.913, 8.8, 8.676], [7.57, 9.815, 9.724], [9.085, 10.316, 3.796], [4.771, 6.337, 5.238], [0.184, 4.166, 6.374], [10.726, 5.813, 4.098], [3.142, 2.562, 5.506], [0.052, 3.687, 1.121], [2.63, 2.084, 1.476], [1.147, 3.558, 3.639], [3.64, 4.922, 2.781], [7.647, 5.368, 5.4], [6.183, 10.419, 2.922], [7.839, 7.384, 10.736], [4.601, 3.619, 0.344], [7.32, 7.44, 2.499], [0.718, 10.174, 3.84], [2.499, 5.026, 5.332], [1.43, 6.079, 1.498], [6.114, 8.701, 5.209]], "Ta": [[7.475, 3.587, 5.006], [4.34, 4.623, 5.844], [6.31, 8.744, 8.729], [10.316, 7.582, 4.309], [0.133, 1.129, 8.776], [3.939, 7.34, 0.211], [0.055, 5.607, 0.389], [7.358, 6.25, 1.137]], "Zr": [[8.189, 3.407, 8.873], [10.496, 10.245, 2.103], [6.924, 1.021, 6.929], [0.781, 8.848, 7.609], [9.034, 3.202, 1.787], [4.25, 9.328, 6.279], [4.729, 4.396, 9.165], [7.41, 9.053, 3.715], [7.875, 0.705, 10.801], [1.761, 5.525, 3.526], [6.551, 6.869, 6.201]]}}, "structure_relaxed_by_dft": {"cubic_cell_side_angstrom": 10.876, "positions_angstrom": {"Ge": [[0.968, 2.209, 1.07], [6.364, 1.062, 2.993], [1.783, 9.795, 10.683]], "Nb": [[5.085, 4.053, 2.158], [10.814, 5.018, 7.916], [4.107, 1.516, 0.277], [9.209, 8.818, 10.218], [1.239, 2.952, 5.297], [2.368, 9.1, 3.249], [3.431, 1.877, 7.398], [10.077, 10.699, 5.37]], "O": [[7.701, 1.528, 1.926], [1.092, 1.68, 10.271], [1.549, 7.547, 4.026], [9.544, 0.412, 9.565], [8.581, 10.009, 0.969], [7.575, 7.574, 7.662], [10.548, 8.738, 5.778], [10.088, 2.837, 8.48], [0.101, 10.79, 7.091], [5.984, 10.032, 7.516], [3.592, 5.761, 9.959], [5.044, 7.715, 7.519], [5.229, 2.418, 6.756], [3.391, 4.053, 7.618], [5.762, 0.753, 0.208], [0.496, 6.706, 7.529], [6.733, 1.483, 4.668], [8.483, 0.142, 6.259], [7.011, 4.334, 1.971], [5.59, 3.84, 4.333], [2.319, 8.137, 10.382], [5.009, 2.048, 2.36], [10.861, 9.58, 0.164], [5.687, 4.979, 7.313], [3.287, 10.792, 10.731], [7.902, 2.856, 6.714], [3.7, 0.127, 7.028], [7.085, 1.634, 8.814], [10.449, 1.396, 1.813], [9.044, 5.234, 8.249], [5.29, 5.949, 1.099], [1.371, 10.275, 9.001], [2.54, 8.546, 6.686], [9.043, 5.249, 0.934], [0.784, 4.888, 9.662], [5.112, 8.168, 10.282], [8.397, 7.539, 4.717], [8.84, 3.238, 3.79], [3.596, 9.809, 4.356], [10.237, 7.179, 10.603], [4.012, 2.21, 9.287], [1.685, 10.069, 1.662], [6.723, 4.736, 9.887], [0.002, 1.509, 5.032], [1.521, 2.051, 7.402], [8.493, 2.708, 10.697], [3.459, 8.037, 2.039], [10.075, 8.115, 2.486], [9.828, 8.793, 8.562], [7.476, 9.807, 9.596], [8.935, 10.158, 3.769], [4.763, 6.159, 5.276], [0.121, 4.13, 6.258], [10.618, 5.748, 3.976], [3.12, 2.523, 5.468], [0.062, 3.737, 1.138], [2.615, 2.074, 1.546], [1.151, 3.512, 3.557], [3.607, 4.883, 2.788], [7.671, 5.236, 5.39], [6.075, 10.261, 2.821], [7.646, 7.386, 10.265], [4.621, 3.54, 0.366], [7.294, 7.329, 2.076], [0.671, 10.069, 3.869], [2.487, 4.914, 5.322], [1.524, 6.077, 1.453], [6.035, 8.52, 5.032]], "Ta": [[7.452, 3.468, 4.982], [4.342, 4.448, 5.887], [6.374, 8.479, 8.735], [10.234, 7.523, 4.224], [0.13, 1.146, 8.695], [3.803, 7.217, 0.285], [0.097, 5.62, 0.364], [7.217, 6.051, 0.703]], "Zr": [[8.095, 3.47, 8.819], [10.381, 10.192, 2.096], [6.762, 0.979, 6.934], [0.806, 8.779, 7.539], [8.939, 3.227, 1.777], [4.331, 9.183, 6.252], [4.709, 4.365, 9.177], [7.307, 8.816, 3.439], [7.758, 0.737, 10.723], [1.789, 5.503, 3.525], [6.59, 6.774, 6.096]]}}, "run_times": ["melt and quench on the learned potential PET-MAD-S 1.6 (with VASP's single points, to correct its pressure), 6 runs (98 to 102 atoms): 5,431 to 7,520 s each on 4 vCPUs (AMD EPYC, Intel Xeon).", "r²SCAN+rVV10 relaxation in VASP, 6 runs (98 to 102 atoms): 598 to 2,929 s each on 16 vCPUs (AMD EPYC, Intel Xeon).", "r²SCAN response to a field in VASP, 4 runs (98 to 102 atoms): 1,475 to 2,967 s each on 16 vCPUs (AMD EPYC, Intel Xeon).", "r²SCAN+rVV10 force constants in VASP, 4 runs (98 to 102 atoms): 800 to 1,332 s each on 16 vCPUs (AMD EPYC, Intel Xeon).", "r²SCAN+rVV10 elastic constants in VASP, 6 runs (98 to 102 atoms): 1,543 to 3,133 s each on 16 vCPUs (AMD EPYC, Intel Xeon).", "HSE06 levels in VASP, 4 runs (98 to 102 atoms): 299 to 340 s each on 16 vCPUs (AMD EPYC, Intel Xeon).", "r²SCAN optical spectrum in VASP, 4 runs (98 to 102 atoms): 615 to 1,963 s each on 16 vCPUs (AMD EPYC, Intel Xeon).", "r²SCAN response to a field in VASP (again, by damped steps, as the Born charges had missed their sum rule) (102 atoms): 6,467 s on 16 vCPUs (AMD EPYC)."]}